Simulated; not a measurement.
{"formula": "Y8BTe4S3", "space_group": "R-3m", "property": "relaxed structure and formation energy", "method": {"name": "r²SCAN+rVV10", "program": "dft"}, "notes": ["A learned potential took the relaxation's first steps, and DFT finished it. No distortion of lower symmetry was looked for, except any that an order of spins or orbitals brings, so the crystal may be unstable against one.", "The values with spin–orbit coupling rest on a further run, with no atom moved. All the others leave it out.", "The hull is built from a list of measured and predicted phases of these elements, in the same method. Most of those were relaxed by a learned potential and then loosely by DFT, which in a few left the potential's cell as it was.", "In our tests the cohesive energies of 22 transition metals missed by 0.4 eV per atom on average, and a compound carries its elements' errors in proportion.", "The states at the Fermi level are averaged over about 0.1 eV.", "A label such as Y1 counts that element's sites, in the structure's order.", "Our list of phases has no other structure of this formula, so none was compared."], "values": {"formation_energy_eV_per_atom": -1.762, "energy_above_hull_meV_per_atom": 11, "cohesive_energy_eV_per_atom": 5.53, "band_gap_eV": 0.0, "states_at_fermi_level_per_eV_per_atom": 0.29, "unenhanced_sommerfeld_coefficient_mJ_per_K2_per_mol_of_atoms": 0.68, "density_g_per_cm3": 5.59, "volume_Å3_per_atom": 24.65, "magnetic_order": "none", "formation_energy_with_spin_orbit_eV_per_atom": -1.758, "band_gap_with_spin_orbit_eV": 0.0, "states_at_fermi_level_with_spin_orbit_per_eV_per_atom": 0.29, "dimensions_of_bonding": 3, "is_polar": false, "nearest_neighbours_Å": {"Y–B": 2.61, "Y–S": 2.75, "Y–Te": 3.07}, "neighbours": {"Y1": "3 S at 2.75 Å and 3 Te at 3.10 Å [YS₃Te₃ octahedron, angles 82 to 95°]", "Y2": "1 B at 2.61 Å, 2 S at 2.80 Å, 3 Te (2 at 3.07 and 1 at 3.23 Å) and 2 Y at 3.58 Å [YBS₂Te₃ octahedron, angles 80 to 97°]", "B": "6 Y at 2.61 Å", "Te1": "6 Y at 3.23 Å", "Te2": "6 Y (4 at 3.07 and 2 at 3.10 Å)", "S": "6 Y (2 at 2.75 and 4 at 2.80 Å)"}, "lowest_mixture_of_other_formulas": [{"formula": "Y6BTe5", "space_group": "C2/m", "share_of_atoms": 0.45, "formation_energy_eV_per_atom": -1.45, "structure_is_by_analogy": true}, {"formula": "Y6BS5", "space_group": "C2/m", "share_of_atoms": 0.3, "formation_energy_eV_per_atom": -2.084, "structure_is_from": "Alexandria"}, {"formula": "Y2TeS", "space_group": "P6_3/mmc", "share_of_atoms": 0.25, "formation_energy_eV_per_atom": -1.982, "structure_is_by_analogy": true}], "energy_above_that_mixture_meV_per_atom": 11}, "structure": {"cell": {"a": 8.089, "c": 20.881}, "sites": [["Y", "6c", 0, 0, 0.2641], ["Y", "18h", 0.1563, 0.8437, 0.0678], ["B", "3a", 0, 0, 0], ["Te", "3b", 0, 0, 0.5], ["Te", "9d", 0.5, 0, 0.5], ["S", "9e", 0.5, 0, 0]], "relaxed_in": "r²SCAN+rVV10", "before_relaxation": {"source": "a calculated one from the Alexandria database", "space_group": "R-3m", "cell": {"a": 8.112, "c": 21.105}, "sites": [["Y", "6c", 0, 0, 0.2647], ["Y", "18h", 0.1562, 0.8438, 0.0674], ["B", "3a", 0, 0, 0], ["Te", "3b", 0, 0, 0.5], ["Te", "9d", 0.5, 0, 0.5], ["S", "9e", 0.5, 0, 0]]}}, "notes_on_the_results": {"notes": ["Through its 3 Te and 3 S, Y1 shares edges with 12 Y, and corners with 6 Y (Y–S/Te–Y 180°). Through its 3 Te and 2 S, Y2 shares edges with 8 Y, and corners with 9 Y (Y–S/Te–Y 76 to 180°). That count leaves out B.", "The formation energy is relative to hcp Y (ferromagnetic in r²SCAN+rVV10, unlike the real metal; the moments lower that metal by about 40 meV per Y atom), α-rhombohedral B, trigonal Te and orthorhombic S₈.", "No lower state came from starting with parallel spins."], "on_the_method": {"known_error": "On compounds with a large volume per atom in our tests, it missed measured formation enthalpies by 0.06 eV per atom and volumes by 1.7% on average. Its competing phases and elements may have used any of our builds. Put on one zero, their energies agreed within 0.13 meV per atom in nine of ten, but about one magnetic run in fifty ended in another state."}}, "run_times": {"relaxation_and_ground_state": ["The learned potential PET-MAD, first guess at the structure, which DFT may not use (16 atoms): 11 s on 4 vCPUs (AMD EPYC).", "r²SCAN+rVV10 single point, 2 runs (16 atoms): 11 s (108 k-points, light settings) and 26 s (3×3×3 k-mesh, spin-polarised) on 4 vCPUs (AMD EPYC).", "r²SCAN+rVV10 single point, 3 runs (16 atoms): from 10 s (108 k-points, spin-polarised, light settings) to 23 s (700 k-points) on 16 vCPUs (AMD EPYC), summing to 43 s.", "r²SCAN+rVV10 relaxation (16 atoms, 100 k-points, 6 steps): 13 s on 16 vCPUs (AMD EPYC).", "r²SCAN+rVV10 single point with band energies (16 atoms, 5×5×5 k-mesh, bands at 65 k-points): 19 s on 16 vCPUs (AMD EPYC).", "r²SCAN+rVV10 single point with density of states (16 atoms, 4×4×4 k-mesh, 8×8×8 k-mesh for the density of states): 11 s on 16 vCPUs (AMD EPYC).", "r²SCAN+rVV10+SOC single point with density of states (16 atoms, 4×4×4 k-mesh, 8×8×8 k-mesh for the density of states): 35 s on 16 vCPUs (AMD EPYC).", "Together these used 35 vCPU-minutes."]}}